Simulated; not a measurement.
{"formula": "Tl2Cu2AuBr6", "space_group": "P-1", "property": "refractive index and optical absorption", "method": {"name": "r²SCAN+rVV10 by independent particles, moved to HSE06's gap, without excitons, local fields, phonons or spin–orbit coupling", "program": "dft", "known_error": "We have no test on magnets, and in our tests on 54 other crystals with direct gaps over 1.2 eV, it missed the refractive index measured below the gap by 3% on average."}, "notes": ["The onsets share the error of HSE06's gap. We have no test on such magnets, and in our tests on 44 magnetic insulators of 3d metals HSE06 missed the measured gap by 0.7 eV on average.", "The remaining notes are on the crystal's structure and ground state.", "r²SCAN binds monovalent Cu in halides too weakly against divalent Cu and the metal, by 0.3 to 0.5 eV for each Cu atom in our tests against measurement. So it makes the real CuCl, CuBr and CuI unstable, and halides with less Cu too stable.", "r²SCAN+rVV10 can choose the wrong magnetic order, or give one to a crystal that really has none."], "caution": "Some of these results are doubtful; see the notes after them.", "values": {"refractive_index_at_long_wavelengths": 2.98, "electronic_permittivity": 8.87, "refractive_index_at_589_nm": 2.14, "refractive_index_at_589_nm_by_polarisation": {"at 12° from b": 1.74, "at 34° from a": 2.23, "at 43° from c": 2.42}, "birefringence_at_long_wavelengths": 1.341, "birefringence_at_589_nm": 0.677, "abbe_number": null, "onset_of_direct_absorption_at_1_per_μm_eV": 0.92, "onset_above_band_gap_eV": 0.09, "onset_of_direct_absorption_at_10_per_μm_eV": 0.93, "direct_absorption_at_589_nm_per_μm": 5.7, "efficiency_of_an_ideal_solar_cell_0.5_μm_thick_by_direct_absorption_percent": 25.7}, "structure": {"cell": {"a": 5.96, "b": 7.301, "c": 7.692, "alpha": 116.21, "beta": 92.22, "gamma": 93.7}, "sites": [["Tl", "2i", 0.2756, 0.7976, 0.5987], ["Cu", "2i", 0.2765, 0.4798, 0.9543], ["Au", "1a", 0, 0, 0], ["Br", "2i", 0.2367, 0.2635, 0.6215], ["Br", "2i", 0.2399, 0.3539, 0.1885], ["Br", "2i", 0.2886, 0.8392, 0.1314]], "relaxed_in": "r²SCAN+rVV10", "starting_structure": "a calculated one from the Alexandria database"}, "ground_state": {"method": "r²SCAN+rVV10", "program": "dft", "energy_above_hull_meV_per_atom": 76, "magnetic_order": "antiferromagnetic"}, "notes_on_the_results": {"notes": ["Every transition is moved up by 0.65 eV, which makes the least direct gap 0.92 eV, as in HSE06. The band gap in HSE06 is 0.84 eV, and without phonons nothing is absorbed between the two.", "The transition across r²SCAN+rVV10's least direct gap is weak: its Kane energy 2|p|²/m is 0.15 eV, as a mean over polarisations. No transition at that point up to 3.0 eV higher has a mean Kane energy of 1 eV. But absorption is strong just above that gap, so the transition across the least direct gap doesn't describe the edge.", "Up to 8 eV, the mean ε₂, smoothed by 0.1 eV, has peaks of 13 at 1.0 eV, 5.5 at 1.4 eV, 1.1 at 2.2 eV and 5.6 at 5.9 eV.", "Light of 589 nm lies above the direct gap, so the index there is the real part of a complex one, which we haven't tested and which can change fast with the wavelength. The mean index rises by 0.7103 from 656 to 486 nm, for an Abbe number of 1.6, which doesn't count, since the crystal absorbs at or near those wavelengths.", "Sunlight (AM1.5G) offers 52.6 mA/cm² above the band gap of 0.84 eV, of which a film 500 nm thick on a mirror, with no reflection at its front, absorbs 50.6 by direct transitions. With only the radiative loss of a perfect absorber with that gap, a film's efficiency would be 25.7%. That is as uncertain as the absorption near the edge.", "The shift exceeds the gap that it corrects, so the strength of the absorption near the edge is uncertain. Where that absorption is strong, the index is uncertain too, even at long wavelengths. In a magnet one shift for all transitions is crude, and those within an ion's own shell, which colour many such crystals, are missing. If p, d or f levels of Tl and Au form a band edge, spin–orbit coupling mixes them, which can brighten a weak or forbidden transition, though not one that parity forbids.", "The remaining notes are on the crystal's structure and ground state.", "The crystal's relaxation began in space group C2/m with 11 atoms in the primitive cell, and didn't keep that symmetry.", "In r²SCAN+rVV10, a gap as narrow as this crystal's is often half the real one, or less."]}, "run_times": {"this_property": ["HSE06 single point with band energies, 2 runs (22 atoms, 12 k-points, spin-polarised): 30 s (bands at 7 k-points) and 35 s (bands at 9 k-points) on 32 vCPUs (AMD EPYC).", "PBEsol+U single point (22 atoms, 8 k-points, spin-polarised): 7 s on 4 vCPUs (AMD EPYC).", "HSE06 single point (22 atoms, 12 k-points, spin-polarised): 18 s on 32 vCPUs (AMD EPYC).", "r²SCAN+rVV10 single point with independent-particle optics (22 atoms, 192 k-points, 48-point k-mesh for the optics, 232 bands, k·p interpolation between the k-points, spin-polarised): 3.3 min on 16 vCPUs (Intel Xeon).", "r²SCAN+rVV10 single point with independent-particle optics (22 atoms, 192 k-points, 1 k-point for the optics, 28 empty bands, spin-polarised): 5.6 min on 16 vCPUs (Intel Xeon).", "Together these used 3.1 vCPU-hours."]}}